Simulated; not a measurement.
{"formula": "Zn4TeSe3", "space_group": "P-43m", "property": "barrier to an ion's migration", "of": {"ion": "Zn", "charge": 2, "mechanism": "interstitial", "path": "the easiest"}, "method": {"name": "r²SCAN+rVV10 in a supercell, on paths from nudged elastic bands in the learned potential PET-MAD", "program": "The DFT code, with UPET 0.3.1 and ASE 3.30 for the paths", "known_error": "For insulators' own interstitials we have compared only four barriers with measurements, and plain r²SCAN was 0.2 to 0.4 eV too low for F in three fluorites, and 0.06 for Ag in AgBr."}, "notes": ["The barrier is the least energy, above the lowest form of one isolated interstitial, at which the hops that were found join into an endless path. The energy to make the interstitial, its binding to other defects, and zero-point motion are left out.", "The supercell has 64 atoms and repeats every 11.5 Å, with the crystal's lattice held. The interstitial is made by adding Zn²⁺, against a uniform background charge, so no polaron goes with it.", "The potential's own values and the hops' lengths come from structures that the learned potential PET-MAD relaxed and DFT didn't. The potential was trained on r²SCAN, and has no notion of charge.", "Within one search, any second potential only recalculates the energies, with no atom moved, and its figures aren't given here.", "Fixed settings of the search for hops, unless a run says otherwise: BFGS relaxes the defect's forms to 0.015 eV/Å or for 150 steps, whichever comes first. A band starts with 5 to 9 images between its ends, and has springs of 1 eV/Å² and the improved tangent. FIRE moves it to 0.3 eV/Å or for 25 steps, and then, with its top image climbing and looser limits for the others, to 0.04 eV/Å or for 80 steps. A band that passes a resting place is split there. A top image that hasn't settled is then moved on its own, by BFGS. A hop is given up if its ends relax to other places, if over 0.12 eV/Å is left on its top image, or if an atom jumps over 2.2 Å between images. In a larger cell BFGS relaxes each form and saddle to 0.01 eV/Å or for 110 steps, with a saddle kept from moving along its band. Any band still running 120 minutes into the search is stopped, and so is any relaxation at 180 minutes.", "Fixed settings of DFT's correction of a hop: it takes up to 10 quasi-Newton steps, which start from the potential's force constants and move no atom over 0.2 Å. They end once the next is predicted to change the energy by under 0.02 eV, or 0.06 after the last that is allowed, and that change is added. A saddle whose first forces reach 0.15 eV/Å (rms) is also tested by a step off it, if any step is left.", "The values leave out spin–orbit coupling.", "The remaining notes are on the crystal's structure and ground state.", "The gap in r²SCAN+rVV10 is typically 20 to 30% too narrow, by our tests.", "With spin–orbit coupling a gap in r²SCAN+rVV10 is usually too narrow, so it needn't be nearer the real one than the gap without."], "caution": "Some of these results are doubtful; see the notes after them.", "structure": {"cell": {"a": 5.754}, "sites": [["Zn", "4e", 0.2591, 0.2591, 0.2591], ["Te", "1a", 0, 0, 0], ["Se", "3c", 0, 0.5, 0.5]], "relaxed_in": "r²SCAN+rVV10", "starting_structure": "an ordered model of a disordered alloy, made by putting other elements into a structure from the Materials Project or the Crystallography Open Database and relaxing it with the learned potential PET-OMat"}, "values": {"barrier_eV": 0.32, "path_crosses_the_crystal": "in all three directions", "hops_calculated_in_DFT": [{"between": "form A and form B", "length_Å": 2.49, "direction": "along ⟨111⟩", "saddle_above_the_lowest_form_eV": 0.32}, {"between": "form B and form B", "atoms_move_by_Å": [2.52, 2.52], "saddle_above_the_lowest_form_eV": 0.48}], "energy_above_the_lowest_form_eV": {"form A": 0.0, "form B": 0.3}, "neighbours_of_the_moving_ion": {"at_the_limiting_saddle": "2 Se at 2.42 Å and 1 Te at 2.60 Å", "nearest_other_atom_there": "Zn at 2.62 Å", "nearest_Se_there_had_they_not_moved": "2.38 Å"}, "by_the_learned_potential_alone": {"barrier_without_size_correction_eV": null, "energies_along_the_limiting_hop_without_size_correction_eV": [0.0, 0.12, 0.33, 0.41, 0.39, 0.28, 0.19], "limiting_hop_bows_by_Å": 0.0}}, "ground_state": {"method": "r²SCAN+rVV10", "program": "dft", "energy_above_hull_meV_per_atom": 20, "magnetic_order": "none"}, "notes_on_the_results": {"notes": ["As the potential relaxes it in this supercell, without DFT, the interstitial can rest in several forms. Form A is at (0.25, 0.25, 0.75), with 3 Se at 2.49 Å and 1 Te at 2.61 Å. Form B, which is 0.19 eV higher, is at (0.00, 0.00, 0.50), with 4 Se at 2.89 Å, 2 Te at 2.91 Å and 4 Zn at 2.66 Å. Form C, which is 0.45 eV higher, is at (0.50, 0.50, 0.50), with 6 Se at 2.92 to 2.96 Å and 4 Zn at 2.53 Å.", "The barrier isn't corrected for the strain between the defect and its periodic copies, which is often worth 0.1 eV. The potential's correction, from a cell of 256 atoms (19.9 Å), wasn't applied, since its energies, on structures that it relaxed and DFT didn't, shift there against each other by up to 0.15 eV, which is more than strain would explain, so the cell's size may matter more than usual.", "On the potential's interstitial and saddle, r²SCAN+rVV10 found forces of 0.07 eV/Å (rms). Relaxing them in r²SCAN+rVV10 moved atoms by up to 0.17 Å. That took 1 step for the interstitial and 1 step for the saddle.", "The potential's own barrier has no value, since the interstitial's forms shift against each other by 0.15 eV between supercells of 64 and 256 atoms. Taken as they stand, its energies give 0.41 eV in this supercell.", "The search follows a limited number of forms and hops, and can miss a lower path. Of 4 candidate hops, 3 were followed to a saddle."]}, "run_times": {"this_property": ["The learned potential PET-MAD, relaxations and nudged elastic bands for an interstitial's hops (65 atoms, at least 3 paths, minima and saddles relaxed again with 257 atoms): 2.1 min on 16 vCPUs (Intel Xeon).", "The learned potential PET-MAD, finite-difference Hessian to precondition DFT's steps, 4 runs (65 atoms): 37 to 49 s each on 4 vCPUs (AMD EPYC), summing to 3.0 min.", "r²SCAN+rVV10 single point, 9 runs (65 atoms, 1 k-point, charged cell): 26 to 36 s each on 4 vCPUs (AMD EPYC), summing to 4.6 min.", "Together these used 64 vCPU-minutes."]}}